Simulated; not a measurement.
{"material": "amorphous SiO₂", "defect": "S in place of Si", "method": "These results are calculated by density functional theory, in the hybrid HSE06 unless a key names another functional. The film is modelled by 6 periodic cells, with no surface, which were chosen from 12 for a low energy, a wide gap and few dangling bonds. First the learned potential PET-MAD-S 1.6 quenched them from the melt at about 80 K/ps, with springs to keep hot anions from pairing. r²SCAN then aged each by keeping whichever of over 100 local disturbances lowered it, and r²SCAN+rVV10 relaxed it to zero stress. Plain r²SCAN then relaxed its atoms once more. Each site is a random Si atom of a cell. The film only relaxes about the defect, and isn't melted or annealed with it, so an impurity that was there during growth may be bonded otherwise. Our plane-wave PAW DFT code relaxed each charge at fixed volume and spin, first in r²SCAN (500 eV) from distorted starts and from the neighbouring charges' structures, and then in HSE06 (450 eV) from the best of those, at the k-point (¼, ¼, ¼), with Γ too for the band edges. Spin–orbit coupling and zero-point motion are left out. Charged cells have Kumagai and Oba's correction, and vertical levels that of Gake et al., both in our own code, with the film's dielectric constants from perturbation theory in r²SCAN, at Γ in one to three of its cells.", "known_error": "In our tests, mostly on vacancies, H and main-group guests in oxides and nitrides, a site's thermodynamic level in HSE06 moved by 0.05 eV in VASP at the same structures (root mean square), by 0.2 in a cell four times as large, and by 0.2 with 60% more starts, which moved a mean of six sites by 0.1. Most hardly moved, and a few by 1 eV or more. Those starts moved HSE06's vertical levels by 0.4 eV, and formation energies in both HSE06 and r²SCAN by 0.2, apart from two sites in Si₃N₄. Where we compared them, HSE06's gaps of such cells lay from about 1.5 eV under measured ones (SiO₂ and AlN) to about 1 over (Nb₂O₅), so whether a level near an edge is in a real film's gap isn't settled.", "check_against_measurements": "In HSE06, eleven vertical levels in amorphous oxides were 0.9 eV from measured absorption, photoemission and detrapping energies (root mean square), which misses our bar of 0.6, though an absorption also has the attraction that these leave out. The error in a change was 1.2 eV, against 2.1 for predicting none. HSE06's thermodynamic levels in two silicate glasses failed against redox potentials in melts: under 80% of pairs were in order, and changes were worse than predicting none. A melt compensates each charge and these cells don't, and the errors follow the defect's charge, by about 1 eV for each unit.", "warnings": ["Some of these results are doubtful; see the notes after them."], "definitions": "A level is the Fermi level at which two relaxed charges are equal in energy, whatever barrier lies between them. A vertical level keeps the atoms of its first charge, and has no attraction between electron and hole. Each method's edges are its own highest filled and lowest empty levels of the same cell with nothing added. They can be tail states, and they and the film's own traps can lie on the miscoordinated atoms that a fast quench leaves. U is the level at which a charge gains an electron less that at which it loses one. It is given only at sites where every carrier is on or beside the defect, and the spin on the S changes in both steps with no bond between anions made or broken, so its mean needn't be the difference of the mean levels. A carrier counts as spread if under about half of it lies in a sphere of 15 atoms' volume. So small a cell can't hold a shallow, hydrogen-like state. A state with no unpaired electron is spin-restricted. Each method has its own state of each charge, which is the lowest that it found, except that one with a spread carrier has to be 0.7 eV lower to count, and one with a carrier trapped elsewhere 0.5 eV. Charges that weren't tried can be lower, as the film itself can trap further carriers. A bond is any contact within 0.45 Å of the covalent radii's sum that no third atom bridges at over 80°. Formation energies have the Fermi level at the method's own valence edge, and exchange atoms with orthorhombic S₈ and Si. They leave out what the glass itself gained, where undoing the defect shows a gain. If the S held all the change, its formal valence would be the charge plus 4. An atom's spin or share is that in its Voronoi cell.", "charges_tried": ["+2", "+1", "0", "−1"], "site": "1 of 6", "place_angstrom": [4.8, 6.82, 10.46], "bonds_of_the_Si_that_was_there_in_r2scan": "O at 1.62, O at 1.62, O at 1.63, O at 1.64 Å", "the_host_cells_atoms_by_number_of_bonds_in_r2scan": {"O": {"2": 72}, "Si": {"4": 36}}, "structure_before_relaxing_made_from_the_r2scan_host": {"lattice_angstrom": [[11.376, -0.183, 0.083], [-0.183, 11.779, 0.377], [0.083, 0.377, 11.96]], "positions_angstrom": {"O1": [1.97, 9.82, 11.91], "O2": [2.3, 9.64, 4.19], "O3": [10.48, 2.21, 10.49], "O4": [1.3, 4.61, 3.98], "O5": [5.87, 3.27, 6.01], "O6": [4.55, 8.43, 3.78], "O7": [4.61, 11.02, 4.01], "O8": [11.03, 9.3, 10.87], "O9": [1.16, 7.24, 3.78], "O10": [1.61, 10.75, 9.49], "O11": [3.93, 6.27, 11.7], "O12": [4.97, 10.13, 6.44], "O13": [10.45, 5.49, 7.13], "O14": [9.49, 6.19, 12.12], "O15": [6.29, 6.56, 4.25], "O16": [8.74, 8.62, 4.32], "O17": [3.85, 6.69, 9.14], "O18": [0.23, 9.35, 2.57], "O19": [5.28, 1.68, 1.22], "O20": [6.49, 10.69, 10.13], "O21": [9.2, 9.83, 6.56], "O22": [8.81, 4.47, 2.39], "O23": [4.32, 10.02, 8.95], "O24": [0.41, 2.1, 4.07], "O25": [6.4, 5.69, 6.76], "O26": [2.71, 11.08, 7.15], "O27": [5.01, 6.68, 1.91], "O28": [6.47, 3.86, 8.61], "O29": [10.86, 10.85, 0.69], "O30": [0.01, 9.15, 5.22], "O31": [6.12, 5.9, 10.27], "O32": [1.33, 6.48, 8.06], "O33": [1.57, 1.25, 7.79], "O34": [4.58, 4.18, 1.63], "O35": [8.68, 10.7, 11.4], "O36": [2.53, 0.57, 12.23], "O37": [7.26, 2.81, 3.79], "O38": [0.4, 1.68, 1.44], "O39": [8.39, 0.94, 9.36], "O40": [8.34, 3.88, 6.79], "O41": [9.13, 7.06, 2.36], "O42": [0.98, 3.34, 6.29], "O43": [11.14, 4.56, 11.08], "O44": [3.51, 9.99, 1.9], "O45": [5.22, 8.38, 10.73], "O46": [10.27, 3.97, 5.01], "O47": [10.62, 11.44, 3.35], "O48": [2.98, 8.46, 7.41], "O49": [6.85, 8.41, 2.46], "O50": [8.49, 4.7, 10.19], "O51": [8.59, 6.02, 5.35], "O52": [1.84, 8.19, 9.87], "O53": [10.85, 8.11, 7.69], "O54": [10.34, 6.46, 9.56], "O55": [6.0, 0.86, 5.24], "O56": [10.48, 1.89, 7.87], "O57": [2.49, 5.82, 1.98], "O58": [6.36, 3.37, 11.1], "O59": [7.77, 2.43, 1.17], "O60": [2.82, 2.29, 1.79], "O61": [9.56, 1.97, 2.91], "O62": [0.11, 10.85, 7.28], "O63": [9.08, 9.69, 2.03], "O64": [10.58, 11.65, 9.97], "O65": [0.95, 3.55, 8.92], "O66": [7.04, 0.82, 11.59], "O67": [11.23, 5.51, 2.11], "O68": [4.67, 2.54, 3.69], "O69": [4.29, 10.86, 11.42], "O70": [7.08, 10.49, 5.05], "O71": [1.66, 2.88, 11.32], "O72": [7.17, 8.11, 6.27], "Si73": [8.43, 8.43, 2.76], "Si74": [10.99, 1.27, 2.9], "Si75": [2.52, 7.44, 8.6], "Si76": [9.83, 5.47, 10.72], "Si77": [10.29, 10.69, 11.25], "Si78": [1.83, 1.63, 0.7], "Si79": [5.08, 9.95, 10.34], "Si80": [6.75, 4.14, 7.05], "Si81": [5.96, 2.37, 4.67], "Si82": [9.43, 4.84, 6.08], "Si83": [3.73, 9.78, 3.46], "Si84": [5.6, 11.08, 5.29], "Si85": [8.33, 2.94, 2.59], "Si86": [7.11, 6.62, 5.65], "Si87": [11.09, 6.58, 8.14], "Si88": [2.96, 10.51, 0.49], "Si89": [1.41, 11.43, 8.04], "Si90": [4.35, 2.66, 2.11], "Si91": [10.75, 9.39, 6.72], "Si92": [0.4, 3.38, 10.44], "Si93": [3.75, 9.9, 7.46], "Si94": [0.4, 3.55, 4.8], "Si95": [1.25, 9.54, 10.5], "Si96": [0.92, 8.83, 3.95], "Si97": [9.98, 1.26, 9.28], "Si98": [6.57, 1.88, 0.26], "Si99": [9.66, 5.68, 1.75], "Si100": [1.19, 5.85, 2.94], "Si101": [0.66, 2.57, 7.66], "Si102": [8.03, 9.31, 5.59], "Si103": [5.67, 7.51, 3.1], "Si104": [7.53, 11.69, 10.82], "Si105": [10.56, 10.31, 2.19], "Si106": [3.94, 5.63, 1.33], "Si107": [6.88, 4.48, 10.05], "S108": [4.8, 6.82, 10.46]}}, "gap_in_hse06_ev": 7.56, "gap_in_r2scan_ev": 6.42, "levels": [{"charges": "+2/+1", "above_valence_edge_in_hse06_ev": 2.71, "below_conduction_edge_in_hse06_ev": 4.85, "above_valence_edge_in_r2scan_ev": 1.75, "notes_on_hse06": ["Here the spin changes on the atoms beside the S, and hardly on the S itself."]}, {"charges": "+1/0", "above_valence_edge_in_hse06_ev": 2.56, "below_conduction_edge_in_hse06_ev": 5.0, "above_valence_edge_in_r2scan_ev": 1.61, "notes_on_hse06": ["Here the spin changes on the atoms beside the S, and hardly on the S itself."]}, {"charges": "0/−1", "above_valence_edge_in_hse06_ev": 5.83, "below_conduction_edge_in_hse06_ev": 1.73, "above_valence_edge_in_r2scan_ev": 4.77}, {"charges": "+2/0", "above_valence_edge_in_hse06_ev": 2.64, "below_conduction_edge_in_hse06_ev": 4.92, "above_valence_edge_in_r2scan_ev": 1.68}], "vertical_levels": [{"from_charge": "+1", "to_charge": "0", "above_valence_edge_in_hse06_ev": 4.02, "below_conduction_edge_in_hse06_ev": 3.54}, {"from_charge": "0", "to_charge": "+1", "above_valence_edge_in_hse06_ev": 0.62, "below_conduction_edge_in_hse06_ev": 6.94}, {"from_charge": "−1", "to_charge": "0", "above_valence_edge_in_hse06_ev": 2.72, "below_conduction_edge_in_hse06_ev": 4.84}], "states_in_hse06": [{"charge": "+2", "unpaired_electrons": 0, "lowest_of_the_charges_tried_at_fermi_levels": "below 2.64 eV", "formation_energy_in_r2scan_ev": 5.25, "correction_included_in_hse06_ev": 1.71, "bonds_of_the_added_S": "O at 1.47, O at 1.48, O at 1.48, O at 1.48 Å", "unpaired_electrons_tried_in_either_method": [0], "starts": {"HSE06": 1, "r²SCAN": 8}, "largest_force_ev_per_angstrom": 0.021, "relaxed_positions_of_atoms_that_moved_over_0.15_angstrom": {"O17": [3.93, 6.71, 9.3], "O23": [4.35, 9.87, 8.99], "O28": [6.35, 4.01, 8.58], "O31": [5.95, 6.0, 10.36], "O45": [5.18, 8.22, 10.79], "O50": [8.38, 4.87, 10.19], "O53": [11.0, 8.12, 7.71]}}, {"charge": "+1", "unpaired_electrons": 1, "carriers": "on or beside the defect", "formation_energy_in_r2scan_ev": 7.0, "correction_included_in_hse06_ev": 0.43, "bonds_of_the_added_S": "O at 1.52, O at 1.54, O at 1.56 Å", "atoms_with_most_spin": [{"atom": "O45", "spin": 0.91, "from_the_added_atom_angstrom": 2.9, "bonds": "Si at 1.66 Å"}], "unpaired_electrons_tried_in_either_method": [1], "starts": {"HSE06": 1, "r²SCAN": 18}, "largest_force_ev_per_angstrom": 0.026, "relaxed_positions_of_atoms_that_moved_over_0.15_angstrom": {"O1": [2.09, 10.04, 11.9], "O2": [2.29, 9.63, 4.03], "O3": [10.84, 2.17, 10.56], "O6": [4.5, 8.49, 3.4], "O7": [4.57, 10.96, 4.2], "O11": [3.94, 5.81, 11.7], "O12": [5.11, 10.03, 6.63], "O13": [10.37, 5.62, 7.14], "O14": [9.46, 6.0, 12.12], "O17": [3.65, 6.27, 9.39], "O20": [6.42, 11.31, 10.02], "O22": [8.84, 4.53, 2.54], "O23": [4.39, 9.96, 9.15], "O26": [2.79, 10.85, 7.17], "O27": [5.06, 6.58, 1.78], "O31": [5.89, 5.77, 10.25], "O32": [1.21, 6.53, 8.26], "O33": [1.73, 1.18, 7.69], "O34": [4.65, 4.08, 1.84], "O35": [8.65, 10.69, 11.24], "O36": [2.27, 0.81, 12.18], "O38": [0.3, 1.95, 1.46], "O39": [8.59, 1.22, 9.53], "O41": [9.27, 7.11, 2.21], "O43": [11.12, 4.66, 10.7], "O44": [3.56, 10.47, 1.86], "O45": [5.36, 9.24, 11.45], "O48": [3.21, 8.27, 7.69], "O49": [6.91, 8.3, 2.32], "O51": [8.49, 5.91, 5.28], "O52": [1.97, 8.16, 10.11], "O54": [10.09, 6.63, 9.53], "O55": [6.11, 0.75, 5.34], "O56": [10.68, 1.96, 7.94], "O59": [7.64, 2.67, 1.27], "O62": [0.17, 10.89, 7.12], "O65": [1.29, 3.47, 8.93], "O66": [7.27, 0.88, 11.78], "O68": [4.68, 2.33, 3.79], "O69": [4.16, 11.55, 11.34], "O71": [1.75, 3.31, 11.5], "Si75": [2.46, 7.36, 8.8], "Si78": [1.75, 1.88, 0.78], "Si79": [5.08, 10.55, 10.47], "Si81": [5.99, 2.25, 4.76], "Si83": [3.72, 9.9, 3.35], "Si84": [5.63, 10.98, 5.41], "Si87": [10.98, 6.69, 8.18], "Si88": [2.9, 10.89, 0.47], "Si90": [4.35, 2.54, 2.23], "Si92": [0.6, 3.51, 10.39], "Si93": [3.89, 9.78, 7.64], "Si97": [10.19, 1.32, 9.35], "Si101": [0.89, 2.54, 7.66], "Si104": [7.65, 11.91, 10.85], "Si106": [3.99, 5.46, 1.43], "Si107": [6.81, 4.33, 10.03], "S108": [4.64, 6.58, 10.56]}}, {"charge": "0", "unpaired_electrons": 0, "carriers": "on or beside the defect", "lowest_of_the_charges_tried_at_fermi_levels": "above 2.64 eV and below 5.83 eV", "formation_energy_in_r2scan_ev": 8.61, "bonds_of_the_added_S": "O at 1.57, O at 1.57, O at 1.60 Å", "unpaired_electrons_tried_in_either_method": [0, 2], "starts": {"HSE06": 1, "r²SCAN": 21}, "largest_force_ev_per_angstrom": 0.034, "relaxed_positions_of_atoms_that_moved_over_0.15_angstrom": {"O10": [1.58, 10.56, 9.38], "O17": [3.85, 6.48, 9.32], "O20": [6.4, 10.58, 10.37], "O23": [4.43, 10.74, 8.8], "O26": [2.57, 10.97, 7.01], "O28": [6.51, 3.73, 8.54], "O31": [5.55, 5.23, 10.42], "O34": [4.62, 4.14, 1.43], "O35": [8.7, 10.46, 11.41], "O36": [2.36, 0.63, 12.39], "O38": [0.32, 1.84, 1.47], "O39": [8.37, 0.78, 9.5], "O43": [10.96, 4.48, 11.04], "O44": [3.59, 10.08, 1.79], "O45": [4.34, 8.79, 10.55], "O48": [3.25, 8.54, 7.77], "O50": [8.29, 4.85, 10.23], "O52": [1.78, 8.04, 10.07], "O58": [6.53, 2.95, 10.96], "O66": [7.2, 0.59, 11.86], "O69": [4.12, 11.35, 11.32], "Si75": [2.6, 7.49, 8.81], "Si79": [4.82, 10.26, 10.3], "Si88": [2.92, 10.69, 0.47], "Si93": [3.81, 10.06, 7.5], "Si97": [9.94, 1.12, 9.33], "Si98": [6.64, 1.69, 0.32], "Si104": [7.54, 11.5, 10.97], "Si107": [6.8, 4.22, 10.04], "S108": [4.9, 6.69, 10.48]}}, {"charge": "−1", "unpaired_electrons": 1, "carriers": "on or beside the defect", "lowest_of_the_charges_tried_at_fermi_levels": "above 5.83 eV", "formation_energy_in_r2scan_ev": 13.38, "correction_included_in_hse06_ev": 0.44, "bonds_of_the_added_S": "O at 1.59, O at 1.72, O at 1.84 Å", "atoms_with_most_spin": [{"atom": "S108", "spin": 0.6}, {"atom": "O31", "spin": 0.15, "from_the_added_atom_angstrom": 1.8, "bonds": "Si at 1.61, S at 1.84 Å"}], "unpaired_electrons_tried_in_either_method": [1], "starts": {"HSE06": 1, "r²SCAN": 24}, "largest_force_ev_per_angstrom": 0.019, "relaxed_positions_of_atoms_that_moved_over_0.15_angstrom": {"O1": [2.04, 10.1, 11.81], "O2": [2.29, 9.58, 4.05], "O3": [10.84, 2.27, 10.65], "O5": [5.87, 3.14, 6.16], "O6": [4.55, 8.56, 3.37], "O7": [4.49, 11.04, 4.14], "O9": [1.2, 7.2, 3.59], "O10": [1.5, 10.61, 9.27], "O11": [3.91, 5.94, 11.57], "O13": [10.31, 5.69, 7.05], "O14": [9.53, 5.96, 12.08], "O15": [6.12, 6.67, 4.2], "O16": [8.65, 8.43, 4.23], "O17": [3.32, 6.15, 9.28], "O20": [6.44, 11.18, 10.13], "O21": [9.17, 9.92, 6.26], "O23": [4.33, 10.39, 9.01], "O25": [6.28, 5.65, 6.66], "O26": [2.68, 10.83, 7.0], "O27": [5.01, 6.56, 1.79], "O28": [6.43, 3.99, 8.69], "O30": [0.03, 9.0, 5.17], "O31": [6.3, 5.53, 10.91], "O32": [1.1, 6.74, 8.05], "O33": [1.66, 1.15, 7.58], "O34": [4.66, 4.05, 1.64], "O35": [8.71, 10.58, 11.29], "O36": [2.29, 0.82, 12.16], "O37": [7.32, 2.87, 3.97], "O38": [0.36, 1.93, 1.51], "O39": [8.59, 1.15, 9.7], "O41": [9.32, 7.1, 2.15], "O43": [11.31, 4.75, 10.67], "O44": [3.45, 10.45, 1.85], "O45": [5.08, 9.03, 11.23], "O48": [3.24, 8.35, 7.74], "O49": [6.92, 8.24, 2.24], "O50": [8.61, 4.45, 10.17], "O51": [8.43, 5.89, 5.21], "O52": [1.86, 8.16, 10.06], "O53": [10.59, 8.29, 7.67], "O54": [10.05, 6.58, 9.49], "O56": [10.63, 1.98, 8.05], "O57": [2.53, 5.64, 1.9], "O58": [6.53, 2.91, 10.99], "O59": [7.63, 2.6, 1.32], "O60": [2.85, 2.25, 1.97], "O62": [0.07, 10.91, 7.04], "O65": [1.35, 3.38, 8.96], "O66": [7.36, 0.67, 12.0], "O67": [11.29, 5.38, 2.03], "O69": [4.19, 11.57, 11.32], "O70": [6.96, 10.33, 4.88], "O71": [1.81, 3.32, 11.56], "Si75": [2.41, 7.37, 8.76], "Si78": [1.81, 1.87, 0.81], "Si79": [5.04, 10.39, 10.5], "Si83": [3.69, 9.91, 3.32], "Si87": [10.87, 6.77, 8.11], "Si88": [2.93, 10.9, 0.39], "Si89": [1.4, 11.33, 7.84], "Si91": [10.68, 9.44, 6.56], "Si92": [0.68, 3.53, 10.42], "Si93": [3.85, 9.87, 7.61], "Si97": [10.17, 1.36, 9.49], "Si98": [6.64, 1.73, 0.4], "Si101": [0.83, 2.52, 7.68], "Si102": [7.98, 9.22, 5.45], "Si103": [5.65, 7.51, 2.89], "Si104": [7.64, 11.77, 10.96], "Si106": [4.0, 5.47, 1.24], "Si107": [6.98, 4.25, 10.2], "S108": [4.74, 6.25, 10.25]}}], "notes_on_the_results": {"warnings": ["HSE06 often shares a hole between two O in silica, as at five of our six sites of Al there, where spin resonance finds it on one."]}}